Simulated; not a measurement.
{"formula": "HgCd2S3", "space_group": "Cc", "property": "Pockels effect", "method": {"name": "r²SCAN perturbation theory for χ⁽²⁾, the Raman tensors and the Born charges, and r²SCAN+rVV10 finite displacements for the vibrations at Γ, in a clamped cell at 0 K and at low optical frequency", "program": "The DFT code, with our own scripts for combining those by Veithen, Gonze and Ghosez's formula", "known_error": "In our tests on three crystals whose gaps in r²SCAN are under 1.5 eV, CdSe's r was 0.9 times the measured one, GaAs's 1.4 times, and CuCl's had the wrong sign."}, "notes": ["r is in Voigt's notation, with x along a, y along b and z normal to both. Symmetry gives the entries that aren't listed, and all change sign in the inverted crystal.", "Each largest value is over all polarisations of the light and directions of the field. The field's sense, which isn't given, is the one that makes r positive, and its parts' signs follow that.", "A field E changes the refractive index n by −n³rE/2.", "The electrons' and the ions' parts are given for the six largest entries only.", "The tests that give the known error had no compound of Hg.", "The values leave out spin–orbit coupling.", "The remaining notes are on the crystal's structure and ground state.", "Without spin–orbit coupling, a narrow gap in r²SCAN+rVV10 of a compound of Sb, Te, Hg or Tl can be too wide as well as too narrow."], "structure": {"cell": {"a": 7.182, "b": 12.436, "c": 7.188, "beta": 109.53}, "sites": [["Hg", "4a", 0, 0.0841, 0], ["Cd", "4a", 0.0001, 0.25, 0.5002], ["Cd", "4a", 0.4985, 0.0829, 0.5002], ["S", "4a", 0.3729, 0.4159, 0.123], ["S", "4a", 0.3739, 0.2483, 0.6266], ["S", "4a", 0.3774, 0.0837, 0.1266]], "relaxed_in": "r²SCAN+rVV10", "starting_structure": "a calculated one from the Alexandria database"}, "values": {"largest_r_pm_per_V": 8.19, "largest_n3r_pm_per_V": 139, "largest_n3r_over_the_permittivity_along_the_field_pm_per_V": 11.1, "of_the_largest_r": {"light_polarised": "at θ = 3° from z and φ = 0° from x", "field": "at θ = 6° from z and φ = 180° from x", "electrons_part_pm_per_V": 3.79, "ions_part_pm_per_V": 4.4, "clamped_permittivity_along_the_field": 12.5, "vibrations_that_give_most": [{"frequency_cm-1": 211, "part_pm_per_V": 2.03, "kinetic_energy": "83% on S and 13% on Cd"}, {"frequency_cm-1": 35, "part_pm_per_V": 1.58, "kinetic_energy": "46% on Hg, 44% on Cd and 10% on S"}, {"frequency_cm-1": 27, "part_pm_per_V": 0.52, "kinetic_energy": "68% on Hg and 23% on Cd"}]}, "r_pm_per_V": {"r33": 8.17, "r21": 5.49, "r62": 5.09, "r11": -4.81, "r23": -4.23, "r51": -3.69, "r42": -3.65, "r13": -3.53, "r31": -0.46, "r53": 0.15}, "electrons_parts_pm_per_V": {"r33": 3.8, "r21": 2.68, "r62": 2.67, "r11": -2.64, "r23": -1.92, "r51": -1.85}, "ions_parts_pm_per_V": {"r33": 4.36, "r21": 2.81, "r62": 2.42, "r11": -2.17, "r23": -2.31, "r51": -1.84}, "refractive_indices_for_light_polarised": {"along b": 2.552, "at θ = 79° from z and φ = 0° from x": 2.556, "at θ = 11° from z and φ = 180° from x": 2.568}}, "ground_state": {"method": "r²SCAN+rVV10", "program": "dft", "energy_above_hull_meV_per_atom": 18, "magnetic_order": "none"}, "notes_on_the_results": {"notes": ["The electrons' response keeps r²SCAN's own gap, which is about 0.9 eV on its k-mesh, though a mesh can miss the band edges. The cell is clamped, as above its acoustic resonances, so the part that a piezoelectric strain adds is left out.", "The product n³r is largest for about the same light and field as r.", "The ratio of n³r to the clamped permittivity along the field is largest for about the same light and field as r."]}, "run_times": {"this_property": ["r²SCAN DFPT Raman tensors and χ⁽²⁾ with their ground state (12 atoms, 4×4×4 k-mesh, 9×9×9 k-mesh for the density and further k-points of its own for the field's response): 50 min on 16 vCPUs (AMD EPYC).", "r²SCAN+rVV10 finite-difference Γ-point phonons with their ground state (12 atoms, 84 k-points): 3.2 min on 16 vCPUs (AMD EPYC).", "r²SCAN DFPT permittivity and Born charges with their ground state (12 atoms, 84 k-points, 288-point k-mesh for the density and further k-points of its own for the field's response): 4.7 min on 16 vCPUs (AMD EPYC).", "Together these used 15 vCPU-hours."]}}